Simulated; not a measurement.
{"formula": "BaSrAuAs", "space_group": "F-43m", "property": "Bader charges", "method": {"name": "r²SCAN+rVV10, with Bader's analysis of the density", "program": "our DFT code", "known_error": "In our tests on over 100 crystals, our DFT code's and VASP's mean charges of an element differed by 0.01 e in the median, and by about 0.3 e at most, in perchlorates, where our DFT code's match a calculation with all the electrons."}, "notes": ["A Bader charge is not an oxidation state: in a salt it's usually smaller, and in an alloy it also counts how the atoms share the space.", "Our own script averages the atoms' charges, and gives any maximum of the density on a bond between two like atoms of a non-metal or metalloid to those atoms.", "The values leave out spin–orbit coupling."], "caution": "The crystal's structure or ground state is in some doubt; see the notes after the results.", "structure": {"cell": {"a": 7.752}, "sites": [["Ba", "4a", 0, 0, 0], ["Sr", "4b", 0.5, 0.5, 0.5], ["Au", "4c", 0.25, 0.25, 0.25], ["As", "4d", 0.75, 0.75, 0.75]], "relaxed_in": "r²SCAN+rVV10", "starting_structure": "a calculated one from the Alexandria database"}, "values": {"mean_charges_e": {"Ba": 1.27, "Sr": 1.42, "Au": -1.04, "As": -1.65}, "mean_basin_volumes_Å3": {"Ba": 25.9, "Sr": 19.9, "Au": 33.7, "As": 37.0}}, "ground_state": {"method": "r²SCAN+rVV10", "program": "our DFT code", "energy_above_hull_meV_per_atom": 44, "magnetic_order": "none"}, "notes_on_the_results": {"notes": ["The remaining notes are on the crystal's structure and ground state.", "At its size, the gap in r²SCAN+rVV10 is typically 20 to 40% too narrow, by our tests, and can be under half the real one."]}, "run_times": {"this_property": ["Our DFT code, r²SCAN+rVV10 single point with Bader charges (4 atoms, 7×7×7 k-mesh): 11 s on 4 vCPUs (AMD EPYC)."]}}